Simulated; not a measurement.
{"formula": "Rb3LiPu2O6", "space_group": "C2/m", "property": "electric field gradients and quadrupole couplings", "method": {"name": "r²SCAN+U (U = 1 eV on Pu)", "program": "dft", "known_error": "In our tests on 74 crystals, none a known magnet or with a U, 83 quadrupole couplings lay typically 10% from the measured ones, but small ones can be far off, and in four salts with nearly degenerate d orbitals Fe's Mössbauer splittings were mostly 1.6 to 3 times too large."}, "notes": ["The gradients are for atoms at rest. Vzz is the tensor's principal value of largest size. A coupling is the size of eQVzz/h, for the isotope's tabulated quadrupole moment Q (Stone, IAEA, INDC(NDS)-0833, 2021). A site's number counts its element's sites in the structure's order.", "Spin–orbit coupling is left out, which can move the gradients at and beside Pu. In our tests it moved some heavy elements' by next to nothing, and Bi's in Bi₂Se₃ by over half.", "The gradients are those of the magnetic state, whose order, uneven filling of the orbitals or slight distortion can give a site a gradient or an asymmetry that the structure's symmetry forbids. Where it makes a site's atoms differ, the largest is given. An NQR line leaves out the hyperfine field of that order, which would split it.", "The remaining notes are on the crystal's structure and ground state.", "r²SCAN+U can choose the wrong magnetic order, or give one to a crystal that really has none."], "caution": "Some of these results are doubtful; see the notes after them.", "structure": {"cell": {"a": 13.106, "b": 10.423, "c": 6.211, "beta": 99.61}, "sites": [["Rb", "2a", 0, 0, 0], ["Rb", "2d", 0, 0.5, 0.5], ["Rb", "4g", 0, 0.3489, 0], ["Rb", "4h", 0, 0.1601, 0.5], ["Li", "4i", 0.2627, 0, 0.6557], ["Pu", "8j", 0.2493, 0.1698, 0.2454], ["O", "4i", 0.1615, 0, 0.3627], ["O", "4i", 0.3386, 0, 0.1604], ["O", "8j", 0.1545, 0.1921, 0.909], ["O", "8j", 0.1641, 0.3275, 0.4029]], "relaxed_in": "r²SCAN+U (U = 1 eV on Pu)", "starting_structure": "a calculated one from the Alexandria database"}, "values": {"sites": {"Rb1": {"Vzz_1e21_V_per_m2": -11.3, "asymmetry": 0.16, "isotope": "87Rb", "quadrupole_coupling_size_MHz": 36.4, "highest_NQR_line_MHz": 18.3}, "Rb2": {"Vzz_1e21_V_per_m2": -15.0, "asymmetry": 0.07, "isotope": "87Rb", "quadrupole_coupling_size_MHz": 48.5, "highest_NQR_line_MHz": 24.3}, "Rb3": {"Vzz_1e21_V_per_m2": -13.1, "asymmetry": 0.16, "isotope": "87Rb", "quadrupole_coupling_size_MHz": 42.4, "highest_NQR_line_MHz": 21.3}, "Rb4": {"Vzz_1e21_V_per_m2": -10.7, "asymmetry": 0.08, "isotope": "87Rb", "quadrupole_coupling_size_MHz": 34.6, "highest_NQR_line_MHz": 17.3}, "Li": {"Vzz_1e21_V_per_m2": 0.18, "asymmetry": 0.72, "Vzz_axis": "at 74° to its shortest bond (to O)", "isotope": "7Li", "quadrupole_coupling_size_MHz": 0.174, "highest_NQR_line_MHz": 0.094}, "Pu": {"Vzz_1e21_V_per_m2": null}, "O1": {"Vzz_1e21_V_per_m2": 0.79, "asymmetry": 0.88, "isotope": "17O", "quadrupole_coupling_size_MHz": 0.488, "highest_NQR_line_MHz": 0.132}, "O2": {"Vzz_1e21_V_per_m2": -0.76, "asymmetry": 0.89, "isotope": "17O", "quadrupole_coupling_size_MHz": 0.473, "highest_NQR_line_MHz": 0.128}, "O3": {"Vzz_1e21_V_per_m2": -0.93, "asymmetry": 0.64, "isotope": "17O", "quadrupole_coupling_size_MHz": 0.578, "highest_NQR_line_MHz": 0.162}, "O4": {"Vzz_1e21_V_per_m2": -0.51, "asymmetry": 0.37, "isotope": "17O", "quadrupole_coupling_size_MHz": 0.315, "highest_NQR_line_MHz": 0.092}}}, "ground_state": {"method": "r²SCAN+U", "program": "dft", "energy_above_hull_meV_per_atom": 40, "magnetic_order": "ferromagnetic", "kind_of_order_is_decided_in_this_method": false}, "notes_on_the_results": {"notes": ["In 10²¹ V/m², Vzz comes out as +46.3 (asymmetry 0.80) at Pu. That isn't given as a value, since the f shell may be partly filled, and this calculation can't be relied on for which of its orbitals are filled.", "Where the asymmetry is near 1, Vzz's sign and axis say little.", "The remaining notes are on the crystal's structure and ground state.", "The crystal's relaxation began in space group C2/m with 12 atoms in the primitive cell, and didn't keep that symmetry.", "The ground state's moments on plutonium are the spins alone, without the orbital moments that spin–orbit coupling brings. The real moments on plutonium, and their order, may be quite different, or they may vanish.", "The magnetic order is undecided, since an order that lay near or below parallel spins in rougher runs has no final run on this structure.", "The electrons with a U may settle in several states, and this is the lowest that a search found in this cell. An order of f orbitals can distort a crystal far more here than it really does."]}, "run_times": {"this_property": ["r²SCAN+U single point with electric field gradients (24 atoms, 128 k-points, spin-polarised): 2.7 min on 16 vCPUs (Intel Xeon)."]}}